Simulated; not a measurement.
{"formula": "Ti2Mn3Sb2", "space_group": "R3m", "property": "orbital make-up of the electronic states", "method": {"name": "r²SCAN, with Löwdin's projections of the states", "program": "our DFT code", "known_error": "In our tests on 61 crystals, our DFT code and VASP agreed within 0.05 eV on a centre and 1 point on a share nine times in ten, but another choice of orbitals often changes a share by 10 to 60% of itself, and typically moves a centre by 0.1 eV, or by 0.3 for an early metal's d and 0.7 for a metal's p."}, "notes": ["Our DFT code projects the states on free atoms' orbitals, made orthogonal by Löwdin's method, and our own script averages over energy, so counts and shares are approximate.", "A shell's centre is the mean energy of the middle 80% of its filled states, over all its element's atoms, and its marks are the means around their 10% and 90% points. Its count includes its share of the bonds, so a formally empty shell has one too.", "Energies are from the Fermi level, and states are counted down to −12 eV, or −17 for Ti 3d, Sb 5s and Sb 5p. A shell may have gaps between its marks, so its centre is a mean and needn't be a level. Weight in a distant band can pull a mark far out, and the centre too.", "Densities of states are of both spins, and are converged to about 5%, except beside narrow peaks and in dips. Those at the Fermi level are averaged over about 0.1 eV, so beside a steep edge they take in its tail.", "The rest of the states lies in shells that aren't named, such as most elements' outer s, or in no orbital, as between the atoms. Most metals' empty p shells aren't projected on, so their neighbours' counts and shares take in part of that weight.", "These states are calculated without spin–orbit coupling, which would split Sb 5p.", "The remaining notes are on the crystal's structure and ground state.", "r²SCAN can give a metal moments that are too large, or that the real one lacks, and can choose the wrong order.", "r²SCAN's large moments on Mn made several metals' volumes over 5% too large in our tests."], "values": {"filled_shells": {"Ti 3d": {"electrons_per_atom": 3.0, "centre_eV": -1.53, "lower_mark_eV": -4.4, "upper_mark_eV": -0.5}, "Mn 3d": {"electrons_per_atom": 5.8, "centre_eV": -2.57, "lower_mark_eV": -4.3, "upper_mark_eV": -0.8}, "Sb 5s": {"electrons_per_atom": 1.6, "centre_eV": -10.69, "lower_mark_eV": -11.4, "upper_mark_eV": -7.6}, "Sb 5p": {"electrons_per_atom": 4.0, "centre_eV": -4.14, "lower_mark_eV": -6.0, "upper_mark_eV": -1.4}}, "states_at_the_fermi_level_per_eV_per_atom": 0.56, "mean_states_per_eV_per_atom_in_ranges_from_the_fermi_level": {"−1.5 to 0 eV": 0.87, "−0.3 to 0 eV": 0.44, "0 to 0.3 eV": 0.54, "0 to 1.5 eV": 0.6}, "shares_at_the_fermi_level_percent": {"Mn 3d": 52, "Ti 3d": 27, "Sb 5p": 6, "Sb 5s": 1, "the rest": 14}, "states_at_the_fermi_level_per_eV_per_atom_of_its_element": {"Ti 3d": 0.54, "Mn 3d": 0.68, "Sb 5s": 0.011, "Sb 5p": 0.13}}, "structure": {"cell": {"a": 4.455, "c": 21.492}, "sites": [["Ti", "3a", 0, 0, 0], ["Ti", "3a", 0, 0, 0.4951], ["Mn", "3a", 0, 0, 0.1266], ["Mn", "3a", 0, 0, 0.6197], ["Mn", "3a", 0, 0, 0.8741], ["Sb", "3a", 0, 0, 0.2552], ["Sb", "3a", 0, 0, 0.7448]], "relaxed_in": "r²SCAN", "starting_structure": "a calculated one from the Open Quantum Materials Database"}, "ground_state": {"method": "r²SCAN", "program": "our DFT code", "energy_above_hull_meV_per_atom": 90, "magnetic_order": "ferrimagnetic"}, "notes_on_the_results": {"notes": ["Within 1.5 eV of the Fermi level the density of states, per eV and atom and averaged over about 0.1 eV, is highest (1.39) at −0.85 eV. It stays above half of that from −1.48 to −0.48 eV. Within 1.5 eV of the Fermi level it is lowest (0.35) at −0.25 eV."]}, "run_times": {"this_property": ["Our DFT code, r²SCAN single point with density of states (7 atoms, 9×9×9 k-mesh, 17×17×17 k-mesh for the density of states, spin-polarised): 3.8 min on 16 vCPUs (Intel Xeon)."]}}